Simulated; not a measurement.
{"reaction": "Ga(mmp) → Ga + mmp", "what": "Loss of mmp from (1-methoxy-2-methyl-2-propoxo)gallium as a radical, in the gas", "ligands": {"mmp": "1-methoxy-2-methyl-2-propoxo"}, "about": "Each species is calculated as one uncharged molecule in vacuum, in its lowest form found, whatever its form in a real solid, liquid or vapour. Molecules are chosen to fill series, and some have never been made.", "series": ["Loss of mmp from M(mmp) as a radical, in the gas", "Loss of X from GaX as a radical, in the gas"], "method": {"program": "The DFT code, in Gaussian basis sets, with all electrons and scalar relativity (X2C).", "structures": "Shapes, conformers and spins were searched with the learned potential OrbMol-v2. The lowest few of each spin were then relaxed in PBE0-D3(BJ), which also gave the harmonic vibrations. That used x2c-TZVPPall on C and H, and the energies' basis on other atoms.", "energies": "Single points on those structures, each with a search for lower electronic states, in x2c-TZVPPall (quadruple zeta from K on) with added diffuse functions, and with no counterpoise correction. Open shells are unrestricted, and so is a singlet where that lowers it. Each species has the spin that is lowest in ωB97M-V, which is the main method. ωB97M(2) is a double hybrid.", "CCSD(T)": "On restricted Hartree–Fock orbitals, in x2c-TZVPPall, plus MP2's change on going to x2c-QZVPPall with added diffuse functions. Hf to Hg instead have cc-pwCVTZ-PP and cc-pwCVQZ-PP, with core potentials. The valence is correlated, with any shells just under it, and the rest is frozen. It isn't extrapolated to a complete basis.", "thermal_terms": "An ideal gas at 1 bar, of rigid rotors with PBE0-D3(BJ)'s unscaled harmonic vibrations. The entropy of modes under about 100 cm⁻¹ is damped by Grimme's formula. Only one conformer counts, so entropies and free energies of floppy molecules are rough. All the methods share these terms, and the spin–orbit shift.", "charges_and_bond_orders": "Intrinsic charges and spin populations come from the DFT code's own form of intrinsic atomic orbitals, and bond orders are Wiberg–Mayer indices in similar orbitals.", "spin_orbit_coupling": "Only degenerate radicals' first-order lowering is counted, from their PBE0 orbitals, or for a free atom from the DFT code's built-in PBE atom."}, "check_against_measurements": "This reaction counts as unchecked, as the check had too few cases like it. On 36 measured main-group bond enthalpies (nearly all to H, halogens or alkyls, and none of them to Ga or In), ωB97M-V is off by a mean of 10 kJ/mol (3.1%), and passes the marks that were set beforehand.", "check_of_the_search": "Of 139 random reactions that were searched again, with 2.5 times the effort and other random starts, 0 of 263 species and 2 of 32 saddles came out over 4 kJ/mol lower. The largest fall in a barrier was 41 kJ/mol (13%). The reaction enthalpies moved by a mean of 0.1 kJ/mol (0.04%). That leaves out 1 whose repeat hadn't ended.", "products_less_reactants": {"enthalpy_at_298_K_kJ_per_mol": {"ωB97M-V": 420.7, "PBE0-D3(BJ)": 404.4, "r²SCAN-D4": 403.4, "ωB97M(2)": 432.2, "CCSD(T)": 432.2}, "agreement": "The 5 values agree on its sign. They span 29 kJ/mol, or 7% of ωB97M-V's.", "its_parts_kJ_per_mol": {"ωB97M-V electronic energy": 432.7, "spin–orbit shift": -7.1, "PBE0-D3(BJ) zero-point energy": -7.3, "heating to 298 K": 2.4}, "PBE0-D3(BJ)_entropy_at_298_K_J_per_mol_K": 133, "ωB97M-V_Gibbs_energy_at_1_bar_kJ_per_mol": {"298 K": 381, "500 K": 353, "700 K": 324}, "D3(BJ)_dispersion's_part_of_PBE0's_value_kJ_per_mol": 10.7}, "the_broken_bond_in_PBE0-D3(BJ)": {"ligand": "mmp", "binds": "by 1 of its 2 possible donor atoms", "distances_Å": {"Ga–O": [1.841, 2.495]}, "sum_of_those_bonds'_orders": 1.06, "relaxed_force_constant_N_per_m": 240, "ligand's_intrinsic_charge_e": -0.39, "ligand's_Bader_charge_e": -0.69, "electronic_energy_to_part_the_unrelaxed_fragments_kJ_per_mol": 435, "their_relaxation_afterwards_kJ_per_mol": {"the rest": 0, "the ligand": -19}}, "ceilings_on_the_rate": {"method": "A rough ceiling, as no path was searched: the equilibrium constant, times the rate at which the two products would rejoin if every collision of hard spheres 5 Å across did so, and at most kT/h. A barrier to rejoining, a change of spin or the need to line up makes the real rate lower, perhaps by powers of ten. It's the forward rate alone, in the high-pressure limit, so a small molecule at a reactor's pressure can be far slower, and a surface far faster. The rates aren't checked against measurements, and an error of 10 kJ/mol changes one 8-fold at 300 °C. The methods share their entropies, whose error can be tenfold too, and isn't in the spread.", "200 °C": {"log10_of_the_rate_per_s": {"ωB97M-V": -29.6, "PBE0-D3(BJ)": -27.8, "r²SCAN-D4": -27.7, "ωB97M(2)": -30.9, "CCSD(T)": -30.9}, "spread_across_methods_in_powers_of_ten": 3.2, "in_ωB97M-V": {"set_by": "the products' parting", "ΔH_kJ_per_mol": 422, "log10_of_the_prefactor_of_exp(−ΔH/RT)_per_s": 17.0}}, "300 °C": {"log10_of_the_rate_per_s": {"ωB97M-V": -21.5, "PBE0-D3(BJ)": -20.0, "r²SCAN-D4": -19.9, "ωB97M(2)": -22.5, "CCSD(T)": -22.5}, "spread_across_methods_in_powers_of_ten": 2.6, "in_ωB97M-V": {"set_by": "the products' parting", "ΔH_kJ_per_mol": 423, "log10_of_the_prefactor_of_exp(−ΔH/RT)_per_s": 17.1}}, "400 °C": {"log10_of_the_rate_per_s": {"ωB97M-V": -15.7, "PBE0-D3(BJ)": -14.5, "r²SCAN-D4": -14.4, "ωB97M(2)": -16.6, "CCSD(T)": -16.6}, "spread_across_methods_in_powers_of_ten": 2.2, "in_ωB97M-V": {"set_by": "the products' parting", "ΔH_kJ_per_mol": 423, "log10_of_the_prefactor_of_exp(−ΔH/RT)_per_s": 17.1}}}, "species": [{"species": "Ga(mmp)", "name": "(1-methoxy-2-methyl-2-propoxo)gallium", "formula": "C5H11GaO2", "spin": "singlet", "spins_tried": ["singlet", "triplet"], "starts_relaxed": {"by the learned potential": 30, "by DFT, until clearly higher": 3}, "in_PBE0-D3(BJ)": {"bonds_to_the_centre": [{"ligand": "mmp", "count": 1, "binds": "by 1 of its 2 possible donor atoms", "distances_Å": {"Ga–O": [1.841, 2.495]}, "sum_of_those_bonds'_orders": 1.06, "relaxed_force_constant_N_per_m": 240, "ligand's_intrinsic_charge_e": -0.39}], "centre's_charge_e": {"intrinsic": 0.39, "Bader": 0.69}, "dipole_moment_D": 3.04, "highest_filled_level_eV": -6.34, "orbital_gap_eV": 5.64, "zero_point_energy_kJ_per_mol": 415.9, "entropy_at_298_K_J_per_mol_K": 419, "strongest_harmonic_infrared_bands_[cm⁻¹,km/mol]": [[618, 62], [1007, 140], [1163, 115], [1209, 129], [3013, 70]], "atoms_Å": "Ga 0.000 0.000 0.000; O 0.324 1.750 -0.472; C 1.132 2.657 0.228; C 0.337 3.285 1.370; C 1.617 3.734 -0.732; C 2.345 1.910 0.776; O 1.887 0.752 1.448; C 2.927 -0.062 1.934; H 0.916 4.055 1.886; H -0.568 3.741 0.968; H 0.046 2.525 2.097; H 0.758 4.281 -1.123; H 2.285 4.445 -0.240; H 2.141 3.279 -1.574; H 3.001 1.613 -0.054; H 2.917 2.538 1.470; H 2.471 -0.941 2.388; H 3.593 -0.378 1.124; H 3.515 0.470 2.689"}}, {"species": "Ga", "name": "gallium atom", "formula": "Ga", "spin": "doublet", "⟨S²⟩_in_ωB97M-V": 0.753, "spins_tried": ["doublet", "quartet"], "in_PBE0-D3(BJ)": {"centre's_intrinsic_spin_population": 1.0, "dipole_moment_D": 0.0, "highest_filled_level_eV": -3.76, "orbital_gap_eV": 1.87, "zero_point_energy_kJ_per_mol": 0.0, "entropy_at_298_K_J_per_mol_K": 169, "atoms_Å": "Ga 0.000 0.000 0.000"}}, {"species": "mmp", "name": "1-methoxy-2-methyl-2-propoxyl radical", "formula": "C5H11O2", "smiles": "COCC(C)(C)[O]", "spin": "doublet", "⟨S²⟩_in_ωB97M-V": 0.755}], "run_times": ["search over shapes, conformers and spins, with the learned potential OrbMol-v2, 2 runs (18 to 19 atoms): 52 to 56 s each on 4 vCPUs (AMD EPYC).", "PBE0-D3(BJ) relaxations and vibrations, in the DFT code, 2 runs (18 to 19 atoms): 111 to 289 s each on 8 vCPUs (AMD EPYC).", "single points in four functionals, with PBE0's charges and bond orders, in the DFT code, 2 runs (18 to 19 atoms): 78 to 145 s each on 8 vCPUs (AMD EPYC).", "PBE0-D3(BJ) relaxations and vibrations, in the DFT code (1 atoms): 8 s on 4 vCPUs (AMD EPYC).", "single points in four functionals, with PBE0's charges and bond orders, in the DFT code (1 atoms): 12 s on 4 vCPUs (AMD EPYC).", "CCSD(T) in a triple-zeta basis, and MP2 in a quadruple-zeta one, in the DFT code, 2 runs (18 to 19 atoms): 476 to 1,728 s each on 16 vCPUs (AMD EPYC).", "CCSD(T) in a triple-zeta basis, and MP2 in a quadruple-zeta one, in the DFT code (1 atoms): 7 s on 4 vCPUs (AMD EPYC).", "PBE0-D3(BJ) single points of the two unrelaxed fragments, in the DFT code (18 atoms): 28 s on 4 vCPUs (AMD EPYC)."]}